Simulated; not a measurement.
{"formula": "Y6Pt2Te3Se", "space_group": "C2/m", "property": "plasma frequency and Fermi velocity", "method": {"name": "r²SCAN+rVV10", "program": "The DFT code and BoltzTraP2 26.3.1", "known_error": "In our tests on 28 metals, its plasma frequencies missed the measured ones by 13% in the median and were mostly too high, most of all in the magnets Fe and FeSn, at 1.7 and 2.6 times the measured."}, "notes": ["BoltzTraP2 interpolated the bands from 1372 irreducible k-points. The sums over the Fermi surface are at 300 K, without spin–orbit coupling. The plasma frequency is Drude's, unscreened. All electrons are taken to have one mean free path λ, which isn't calculated. Correlations that make electrons heavier are left out."], "structure": {"cell": {"a": 7.19, "b": 12.48, "c": 7.589, "beta": 108.34}, "sites": [["Y", "4i", 0.2236, 0, 0.2152], ["Y", "8j", 0.247, 0.326, 0.2169], ["Pt", "4g", 0, 0.1677, 0], ["Te", "2c", 0, 0, 0.5], ["Te", "4h", 0, 0.3391, 0.5], ["Se", "2b", 0, 0.5, 0]], "relaxed_in": "r²SCAN+rVV10", "starting_structure": "a calculated one from the Alexandria database"}, "values": {"plasma_frequency_eV": 1.92, "rms_fermi_velocity_1e5_m_per_s": 2.76, "resistivity_times_mean_free_path_1e-16_ohm_m2": 40.1, "lowest_plasma_frequency_eV": 1.67, "highest_plasma_frequency_eV": 2.21, "resistivity_times_mean_free_path_along_best_axis_1e-16_ohm_m2": 33.7, "resistivity_times_mean_free_path_along_worst_axis_1e-16_ohm_m2": 45.6}, "ground_state": {"method": "r²SCAN+rVV10", "program": "dft", "energy_above_hull_meV_per_atom": 29, "magnetic_order": "none"}, "notes_on_the_results": {"notes": ["The plasma frequency is 2.21 eV at 11° from [101], 1.84 at 14° from [10−1] and 1.67 along b, with a root mean square of 1.92. On their own k-mesh, these sums have 0.50 states per eV and atom at the Fermi level.", "The resistivity times λ is 33.7 × 10⁻¹⁶ Ω m² at 3° from [101], 43.2 along [10−1] and 45.6 along b, with a harmonic mean of 40.1.", "The remaining notes are on the crystal's structure and ground state.", "Spin–orbit coupling takes the ground state's density of states at the Fermi level from 0.50 to 0.40 per eV per atom."]}, "run_times": {"this_property": ["r²SCAN+rVV10 single point with band energies, 7 runs (12 atoms, 160 k-points): from 20 s (bands at 77 k-points) to 69 s (bands at 1,372 k-points) on 16 vCPUs, summing to 3.8 min.", "BoltzTraP2, band interpolation and Boltzmann transport, 4 runs (12 atoms, 6 bands): from 3 s (77 irreducible k-points) to 9 s (1,372 irreducible k-points) on 4 vCPUs (AMD EPYC), summing to 18 s.", "Together these used 63 vCPU-minutes."]}}